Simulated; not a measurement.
{"formula": "C8H14N4O4", "space_group": "P-1", "property": "relaxed structure and formation energy", "method": {"name": "r²SCAN+rVV10", "program": "dft", "known_error": "On molecular and organic crystals with hydrogen in our tests, none with a Hubbard U, it put 14 formation energies 0.1 eV per atom below their measured enthalpies, and made volumes 5% too small, on average. Its competing phases and elements may have used any of our builds. Put on one zero, their energies agreed within 0.13 meV per atom in nine of ten, but about one magnetic run in fifty ended in another state."}, "notes": ["The hull is built from a list of measured and predicted phases of these elements, in the same method. Most of those were relaxed by a learned potential and then loosely by DFT, which in a few left the potential's cell as it was.", "The formation energy leaves out zero-point energy, which matters with so much hydrogen, and in our tests those of compounds rich in N–H bonds lay 0.06 to 0.19 eV per atom below their measured enthalpies.", "The cohesive energy is relative to free atoms, and not to free molecules.", "An organic compound can lie far above the hull and still keep, since its bonds change only over high barriers.", "The groups are judged by their atoms' distances, and leave out bonds to metals.", "A label such as C1 counts that element's sites, in the structure's order.", "The formation energy is relative to graphite, H₂ molecules, O₂ molecules and N₂ molecules.", "Our list of phases has no other structure of this formula, so none was compared.", "In a crystal of molecules, the gap in r²SCAN+rVV10 was typically 35 to 45% narrower than by G₀W₀ in our tests."], "values": {"formation_energy_eV_per_atom": -0.445, "energy_above_hull_meV_per_atom": 114, "cohesive_energy_eV_per_atom": 4.61, "band_gap_eV": 3.2, "gap_is_direct": false, "least_direct_gap_eV": 3.25, "density_g_per_cm3": 1.47, "volume_Å3_per_atom": 8.69, "magnetic_order": "none", "covalent_groups_of_non_metals_per_formula_unit": {"C2H3O2": 1, "C6H9N4O": 1, "H2O": 1}, "dimensions_of_bonding": 0, "is_polar": false, "nearest_neighbours_Å": {"H–O": 0.98, "H–N": 1.01, "C–H": 1.08, "C–O": 1.23, "C–N": 1.32}, "neighbours": {"C1": "3 H (2 at 1.09 and 1 at 1.10 Å) and 1 C at 1.51 Å", "C2": "2 O at 1.26 and 1.27 Å (123° apart) and 1 C at 1.51 Å", "C3": "1 H at 1.08 Å, 1 N at 1.35 Å and 1 C at 1.39 Å (N–C–C 109°)", "C4 and C8": "1 H at 1.08 Å and 2 C at 1.39 to 1.40 Å (C–C–C 107°)", "C5": "1 N at 1.37 Å and 2 C at 1.40 and 1.45 Å", "C6": "1 O at 1.23 Å, 1 N at 1.38 Å and 1 C at 1.45 Å", "C7": "3 N (2 at 1.32 and 1 at 1.36 Å)", "H1, H2, H3, H4, H10 and H14": "1 C at 1.08 to 1.10 Å", "H5, H8, H11, H12 and H13": "1 N at 1.01 to 1.03 Å, facing 1 O at 1.77 to 2.00 Å (N–H···O 127 to 171°)", "H6 and H9": "1 O at 0.98 to 0.99 Å, facing 1 O at 1.66 to 1.74 Å (O–H···O 171 to 173°)", "H7": "1 N at 1.04 Å, facing 1 O at 1.70 Å (N–H···O 174°)", "O1, O3 and O4": "1 C at 1.23 to 1.27 Å", "O2": "2 H at 0.98 and 0.99 Å (106° apart)", "N1 and N4": "1 H at 1.02 to 1.03 Å and 2 C at 1.35 to 1.38 Å (C–N–C 110 to 127°)", "N2 and N3": "2 H at 1.01 to 1.04 Å (122 to 123° apart) and 1 C at 1.32 Å"}, "lowest_mixture_of_other_formulas": [{"formula": "NH4CH2O2N", "space_group": "Ibam", "share_of_atoms": 0.55, "formation_energy_eV_per_atom": -0.731, "structure_is_from": "the Materials Project"}, {"formula": "NH3·H2O", "space_group": "Pbca", "share_of_atoms": 0.233, "formation_energy_eV_per_atom": -0.675}, {"formula": "C", "share_of_atoms": 0.217}], "energy_above_that_mixture_meV_per_atom": 114}, "structure": {"cell": {"a": 8.217, "b": 8.372, "c": 8.082, "alpha": 103.9, "beta": 102.98, "gamma": 94.11}, "sites": [["C", "2i", 0.0114, 0.4954, 0.2761], ["C", "2i", 0.1033, 0.4017, 0.8141], ["C", "2i", 0.1562, 0.1495, 0.4081], ["C", "2i", 0.2891, 0.2722, 0.5045], ["C", "2i", 0.3262, 0.0387, 0.5923], ["C", "2i", 0.3766, 0.908, 0.6737], ["C", "2i", 0.3896, 0.1496, 0.1082], ["C", "2i", 0.3968, 0.2026, 0.6208], ["H", "2i", 0.0617, 0.5984, 0.6876], ["H", "2i", 0.0466, 0.1524, 0.3067], ["H", "2i", 0.0794, 0.4311, 0.1832], ["H", "2i", 0.1035, 0.5742, 0.3906], ["H", "2i", 0.1035, 0.8996, 0.4075], ["H", "2i", 0.1343, 0.7642, 0.1363], ["H", "2i", 0.1742, 0.1513, 0.9213], ["H", "2i", 0.1977, 0.9665, -0.0042], ["H", "2i", 0.2382, 0.6666, 0.0124], ["H", "2i", 0.3049, 0.3977, 0.4925], ["H", "2i", 0.3922, 0.3676, 0.0425], ["H", "2i", 0.3994, 0.9377, 0.1841], ["H", "2i", 0.4247, 0.6578, 0.802], ["H", "2i", 0.5124, 0.264, 0.7153], ["O", "2i", 0.0494, 0.2501, 0.7909], ["O", "2i", 0.2269, 0.7789, 0.0809], ["O", "2i", 0.245, 0.4706, 0.9132], ["O", "2i", 0.2897, 0.7723, 0.639], ["N", "2i", 0.18, 1.0103, 0.4619], ["N", "2i", 0.239, 0.0863, 0.0031], ["N", "2i", 0.4587, 0.2999, 0.1183], ["N", "2i", 0.469, 0.0509, 0.2038]], "relaxed_in": "r²SCAN+rVV10", "before_relaxation": {"source": "a measured one from the Crystallography Open Database", "space_group": "P-1", "cell": {"a": 8.36, "b": 8.462, "c": 8.558, "alpha": 103.18, "beta": 105.09, "gamma": 93.46}, "sites": [["C", "2i", 0.0128, 0.4956, 0.2746], ["C", "2i", 0.1, 0.4039, 0.8187], ["C", "2i", 0.1584, 0.1356, 0.4096], ["C", "2i", 0.2846, 0.2561, 0.5051], ["C", "2i", 0.3258, 0.0276, 0.5927], ["C", "2i", 0.378, 0.899, 0.6742], ["C", "2i", 0.3894, 0.155, 0.1076], ["C", "2i", 0.3914, 0.1883, 0.621], ["H", "2i", 0.049, 0.593, 0.694], ["H", "2i", 0.062, 0.141, 0.321], ["H", "2i", 0.073, 0.438, 0.209], ["H", "2i", 0.087, 0.563, 0.373], ["H", "2i", 0.116, 0.903, 0.414], ["H", "2i", 0.145, 0.766, 0.125], ["H", "2i", 0.183, 0.153, 0.935], ["H", "2i", 0.21, 0.99, 0.0003], ["H", "2i", 0.239, 0.683, 0.023], ["H", "2i", 0.297, 0.366, 0.491], ["H", "2i", 0.39, 0.362, 0.053], ["H", "2i", 0.4105, 0.9579, 0.185], ["H", "2i", 0.448, 0.662, 0.811], ["H", "2i", 0.488, 0.247, 0.705], ["O", "2i", 0.0458, 0.2561, 0.7986], ["O", "2i", 0.229, 0.782, 0.0813], ["O", "2i", 0.2402, 0.4717, 0.914], ["O", "2i", 0.296, 0.7646, 0.6396], ["N", "2i", 0.183, 0.9977, 0.4624], ["N", "2i", 0.2421, 0.0912, 0.0027], ["N", "2i", 0.4543, 0.3031, 0.118], ["N", "2i", 0.4703, 0.0579, 0.2023]]}}, "measured": ["Measured at an unlisted temperature: a = 8.360 Å, b = 8.462 Å, c = 8.558 Å, α = 103.18°, β = 105.09° and γ = 93.46° (Schmuck and Lex, Organic Letters, 1999; COD 1507559). The relaxed volume is 7.7% smaller. In the measured cell, the relaxed fractional coordinates put every atom but H within 0.15 Å of its measured place, and every H within 0.27 Å. A measured place of H is often rough, above all where it was found with X-rays, which hardly see H and put it too near the atom that it is bonded to."], "notes_on_the_results": {"notes": ["DFT reaches this structure both by itself and after a learned potential has taken the relaxation's first steps. No distortion of lower symmetry was looked for, except any that an order of spins or orbitals brings, so the crystal may be unstable against one.", "Its volume ends 8% smaller than in the measured structure from which it began. The calculation leaves out thermal and zero-point expansion.", "The strongest bonds, judged by their lengths, form separate C₆H₉ON₄, C₂H₃O₂ and H₂O groups, and the shortest contact between those is H–O at 1.66 Å. Between atoms other than H it is O–O at 2.64 Å.", "No moments survive from a start with parallel spins.", "The band gap is indirect, from the zone-boundary point k = (0.5, 0, 0) to the zone-boundary point k = (0, 0, 0.5). The least direct gap lies at the zone-boundary point k = (0, 0, 0.5). Here k is in the reciprocal axes of the conventional cell."]}, "run_times": {"relaxation_and_ground_state": ["The learned potential PET-MAD, first guess at the structure, which DFT may not use (60 atoms): 37 s on 4 vCPUs (AMD EPYC).", "r²SCAN+rVV10 single point, 2 runs (60 atoms, 18 k-points, spin-polarised): 11 to 15 s each on 16 vCPUs.", "r²SCAN+rVV10 relaxation, 4 runs (60 atoms): from 14 s (18 k-points, 7 steps) to 25 s (18 k-points, 14 steps) on 16 vCPUs (AMD EPYC), summing to 79 s.", "r²SCAN+rVV10 single point with band energies, 3 runs (60 atoms, 18 k-points): from 5 s (bands at 15 k-points) to 13 s (bands at 107 k-points) on 16 vCPUs (AMD EPYC), summing to 28 s.", "Together these used 38 vCPU-minutes."]}}